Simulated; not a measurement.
{"formula": "Ba3Er2P4S16", "space_group": "Pbcn", "property": "relaxed structure and ground state", "method": {"name": "HSEsol", "program": "our DFT code", "in_general": "The crystal is relaxed with density functional theory in our DFT code, a plane-wave PAW code, using HSEsol, a hybrid of PBEsol with a quarter of exact exchange at short range, with spin. DFT starts from a learned potential's guess (PET-MAD or PET-OMat) where that lies near the starting structure, and from the starting structure too where the guess goes far. A few collinear magnetic orders are tried wherever a moment survives, and the relaxation keeps the starting symmetry unless such an order lowers it. All this is at 0 K, for perfectly ordered crystals, without zero-point energy, spin–orbit coupling, a Hubbard U or long-range dispersion forces. Here r²SCAN relaxes each crystal first and searches its magnetic orders. HSEsol then relaxes it again on a coarser k-mesh, and its energy is corrected to the usual mesh by the change that r²SCAN shows between the two. In HSE06, where we tested it, that leaves an error of about 2 meV per atom in an insulator, and up to 20 in a metal. Where both functionals give a crystal no moments and a gap of over 0.15 eV, and r²SCAN shows that the coarser mesh displaces its structure, that is corrected in the same way.", "caveats": ["Holding 4f in the core can leave false steps in formation energy against La and Lu, which keep it in the valence. We haven't measured them in HSEsol. A frozen 4f shell overstates the lanthanides' contraction. In our r²SCAN tests against measured cells, insulators' volumes were typically 2% too large with Pr or Nd and 1 to 2% too small with Dy to Tm, against 0.5% too large with Y, La or Lu.", "HSEsol keeps HSE06's screening length, which HSE06's authors chose partly by its agreement with 13 solids' measured band gaps, and this crystal may have been among them.", "Our PAW files hold the 4f electrons of Er in the core, as those of a trivalent ion, so its 4f moments and levels are left out unless a method treats that shell by name."]}, "notes": ["Er is calculated as trivalent, with its 4f electrons held in the core, so their moment and levels are left out. Its PAW file is pslibrary's, regenerated by Quantum ESPRESSO 7.5's atomic code with an added f projector that was set by agreement with VASP.", "Holding 4f in the core can leave false steps in formation energy against La and Lu, which keep it in the valence. We haven't measured them in HSEsol. A frozen 4f shell overstates the lanthanides' contraction. In our r²SCAN tests against measured cells, insulators' volumes were typically 2% too large with Pr or Nd and 1 to 2% too small with Dy to Tm, against 0.5% too large with Y, La or Lu."], "values": {"volume_Å3_per_atom": 24.18, "density_g_per_cm3": 3.8, "band_gap_eV": 3.35, "least_direct_gap_eV": 3.37, "magnetic_order_without_4f_moments": "none"}, "structure": {"cell": {"a": 18.964, "b": 10.202, "c": 12.499}, "sites": [["Ba", "4c", 0, 0.117, 0.25], ["Ba", "8d", 0.2269, 0.2103, 0.6086], ["Er", "8d", 0.0733, 0.3728, 0.8873], ["P", "8d", 0.1023, 0.495, 0.1398], ["P", "8d", 0.1312, 0.0638, 0.9513], ["S", "8d", 0.0153, 0.3876, 0.0981], ["S", "8d", 0.0313, 0.1215, 0.9151], ["S", "8d", 0.0681, 0.3196, 0.6702], ["S", "8d", 0.1475, 0.0705, 0.1134], ["S", "8d", 0.1504, 0.1154, 0.393], ["S", "8d", 0.1516, 0.4333, 0.2711], ["S", "8d", 0.1678, 0.4951, 0.5131], ["S", "8d", 0.1918, 0.2109, 0.8854]], "relaxed_in": "HSEsol", "starting_structure": "a measured one from the Crystallography Open Database", "before_relaxation": {"space_group": "Pbcn", "cell": {"a": 19.078, "b": 10.241, "c": 12.568}, "sites": [["Ba", "4c", 0, 0.1194, 0.25], ["Ba", "8d", 0.2274, 0.2111, 0.6118], ["Er", "8d", 0.0734, 0.3715, 0.8872], ["P", "8d", 0.1023, 0.4947, 0.1401], ["P", "8d", 0.1311, 0.062, 0.9516], ["S", "8d", 0.0155, 0.3874, 0.0987], ["S", "8d", 0.0315, 0.1196, 0.9151], ["S", "8d", 0.0689, 0.3196, 0.6696], ["S", "8d", 0.1469, 0.0697, 0.1135], ["S", "8d", 0.15, 0.1176, 0.3943], ["S", "8d", 0.1518, 0.4326, 0.2702], ["S", "8d", 0.1676, 0.4948, 0.5137], ["S", "8d", 0.192, 0.2083, 0.8853]]}}, "measured": ["The calculation began from the structure of COD 4000671 (Klawitter et al., Chemistry of Materials, 2005, doi:10.1021/cm051860n)."], "notes_on_the_results": {"notes": ["Relaxed Ba₃Er₂P₄S₁₆: space group Pbcn, 100 atoms in the primitive cell, 24.18 Å³ per atom, 3.80 g/cm³", "Neighbours: Ba1 has 8 S at 3.25 to 3.37 Å [distorted BaS₈ cube]. Ba2 has 9 S at 3.20 to 3.52 Å. Er has 8 S at 2.71 to 2.97 Å. P1 and P2 have 4 S at 1.99 to 2.06 Å. S1 and S3 have 1 P at 2.03 to 2.05 Å, 2 Er at 2.77 to 2.97 Å and 1 Ba at 3.30 to 3.36 Å. S2 and S6 have 1 P at 1.99 to 2.03 Å, 1 Er at 2.71 to 2.87 Å and 1 Ba at 3.25 to 3.40 Å. S4 has 1 P at 2.05 Å and 3 Ba (1 at 3.24, 1 at 3.27 and 1 at 3.31 Å). S5 has 1 P at 2.00 Å and 2 Ba at 3.21 and 3.37 Å. S7 and S8 have 1 P at 2.01 to 2.06 Å, 1 Er at 2.74 to 2.79 Å and 2 Ba at 3.20 to 3.52 Å. The shortest Ba–P distance is 3.84 Å.", "Formation energy: −1.350 eV per atom, from bcc Ba (space group Im-3m), hcp Er (space group P6_3/mmc), black P (space group Cmce; measured enthalpies usually start from red P or else from white P, which lies higher) and orthorhombic S₈ (space group Fddd).", "Magnetism: no moments. Er's 4f moment is left out, since its 4f electrons are held in the core.", "r²SCAN had relaxed the crystal to 25.16 Å³ per atom.", "Band gap (HSEsol): 3.35 eV, indirect, from Γ to a point near k = (0.03, 0.27, 0.26). At their nearest, the two edges' k-points lie 0.21 Å⁻¹ apart. The least direct gap is 3.37 eV, at a point near k = (0, 0, 0.17). On this structure r²SCAN's gap is 2.77 eV, and its least direct gap is 2.78 eV. Here k is in the reciprocal axes of the conventional cell."]}, "run_times": {"this_calculation": ["The learned potential PET-OMat, first guess at the structure, which DFT may not use (100 atoms): 16 s on 4 vCPUs (AMD EPYC).", "Our DFT code, r²SCAN single point, 3 runs (100 atoms): from 68 s to 3.1 min (both of those: 18 k-points) on 16 vCPUs, summing to 5.8 min.", "Our DFT code, r²SCAN single point (100 atoms, 2 k-points): 72 s on 4 vCPUs (Intel Xeon).", "Our DFT code, r²SCAN relaxation (100 atoms, 4 k-points, 6 steps): 1.9 min on 16 vCPUs (Intel Xeon).", "Our DFT code, HSEsol relaxation (100 atoms, 2 k-points, 6 steps): 2.4 h on 32 vCPUs (AMD EPYC).", "Our DFT code, r²SCAN single point with band energies, 3 runs (100 atoms, 4 k-points): from 82 s (bands at 17 k-points) to 2.4 min (bands at 36 k-points) on 16 vCPUs (Intel Xeon), summing to 5.3 min.", "Our DFT code, HSEsol single point with band energies (100 atoms, 2 k-points, bands at 2 k-points): 2.7 h on 32 vCPUs (Intel Xeon).", "Together these used 167 vCPU-hours."]}}